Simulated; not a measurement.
{"formula": "Mg6Ag5Ga", "space_group": "Cmmm", "property": "orbital make-up of the electronic states", "method": {"name": "r²SCAN, with Löwdin's projections of the states", "program": "our DFT code", "known_error": "In our tests on 61 crystals, our DFT code and VASP agreed within 0.05 eV on a centre and 1 point on a share nine times in ten, but another choice of orbitals often changes a share by 10 to 60% of itself, and typically moves a centre by 0.1 eV, or by 0.3 for an early metal's d and 0.7 for a metal's p."}, "notes": ["Our DFT code projects the states on free atoms' orbitals, made orthogonal by Löwdin's method, and our own script averages over energy, so counts and shares are approximate.", "A shell's centre is the mean energy of the middle 80% of its filled states, over all its element's atoms, and its marks are the means around their 10% and 90% points. Its count includes its share of the bonds, so a formally empty shell has one too.", "Energies are from the Fermi level, and states are counted down to −12 eV, or −17 for Ga 4s and Ga 4p. A shell may have gaps between its marks, so its centre is a mean and needn't be a level. Weight in a distant band can pull a mark far out, and the centre too.", "Densities of states are of both spins, and are converged to about 5%, except beside narrow peaks and in dips. Those at the Fermi level are averaged over about 0.1 eV, so beside a steep edge they take in its tail."], "caution": "Some of these results are doubtful; see the notes after them.", "structure": {"cell": {"a": 4.667, "b": 14.031, "c": 6.629}, "sites": [["Mg", "4k", 0, 0, 0.2502], ["Mg", "8n", 0, 0.3327, 0.2485], ["Ag", "2b", 0.5, 0, 0], ["Ag", "4i", 0, 0.1648, 0], ["Ag", "4j", 0, 0.1686, 0.5], ["Ga", "2c", 0.5, 0, 0.5]], "relaxed_in": "r²SCAN", "starting_structure": "a calculated one from the Alexandria database"}, "values": {"filled_shells": {"Ag 4d": {"electrons_per_atom": 9.9, "centre_eV": -5.45, "lower_mark_eV": -6.1, "upper_mark_eV": -4.8}, "Ga 4s": {"electrons_per_atom": 1.7, "centre_eV": -6.29, "lower_mark_eV": -8.5, "upper_mark_eV": -2.1}, "Ga 4p": {"electrons_per_atom": 3.5, "centre_eV": -2.72, "lower_mark_eV": -5.9, "upper_mark_eV": -0.7}}, "states_at_the_fermi_level_per_eV_per_atom": 0.27, "mean_states_per_eV_per_atom_in_ranges_from_the_fermi_level": {"−1.5 to 0 eV": 0.29, "−0.3 to 0 eV": 0.28, "0 to 0.3 eV": 0.25, "0 to 1.5 eV": 0.26}, "shares_at_the_fermi_level_percent": {"Ga 4p": 13, "Ag 4d": 4, "Ga 4s": 2, "the rest": 81}, "states_at_the_fermi_level_per_eV_per_atom_of_its_element": {"Ag 4d": 0.026, "Ga 4s": 0.077, "Ga 4p": 0.4}}, "ground_state": {"method": "r²SCAN", "program": "our DFT code", "energy_above_hull_meV_per_atom": 7, "magnetic_order": "none"}, "notes_on_the_results": {"notes": ["Within 1.5 eV of the Fermi level the density of states, per eV and atom and averaged over about 0.1 eV, is highest (0.33) at −1.25 eV. Within 1.5 eV of the Fermi level it is lowest (0.23) at the upper end of that range.", "The rest of the states lies in shells that aren't named, such as most elements' outer s, or in no orbital, as between the atoms. At the Fermi level it is so large that the named shells are a poor description. Most metals' empty p shells aren't projected on, so their neighbours' counts and shares take in part of that weight."]}, "run_times": {"this_property": ["Our DFT code, r²SCAN single point with density of states (12 atoms, 384 k-points, 2,250-point k-mesh for the density of states): 39 s on 16 vCPUs (AMD EPYC)."]}}